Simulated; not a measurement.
{"formula": "Cu2CdSnS4", "space_group": "I-42m", "property": "point defect", "of": {"defect": "Mg on Cu's site"}, "method": {"name": "r²SCAN supercell at one k-point, searched from several starting structures in PBEsol, corrected for its size, and set against HSE06's band edges, with the energies of the states that are stable or nearly so from a larger supercell of 128 atoms", "program": "VASP 6.6.1, with our DFT code for the band edges and the permittivity, and pydefect 0.10.1 for the correction", "known_error": "Twenty donors' levels were 0.15 eV from measured ones on average, but the seven deeper than 0.1 eV were 0.4 off and the worst 1.4; formation energies were 0.5 eV off for Schottky and Frenkel pairs, nearly all in halides, and a like calculation of neutral oxygen vacancies was 0.8 eV off; those tests had no larger supercell."}, "notes": ["Charges from +1 to −1 were calculated, in a supercell of 48 atoms whose images lie 10.4 Å apart. There, at one mean-value k-point, away from Γ, VASP relaxed eight defect structures with PBEsol, and then, with r²SCAN, the best at each charge that the defect held. A relaxation stops, often at its first step in the second functional, once it is predicted to gain under 4 meV more in the first or 8 meV in the second, and that gain is counted. One that runs out of steps may have up to 50 meV left. The size correction (after Kumagai and Oba) uses a static permittivity of 11.6 to 11.7 by axis, from our DFT code's perturbation theory with r²SCAN. That functional gives this crystal a direct gap of only 0.29 eV, so the permittivity is a rough one, from a coarse k-mesh that avoids the points of high symmetry.", "Only the nearest neighbours are listed, so longer bonds may be left out.", "The remaining notes are on the crystal's structure and ground state.", "r²SCAN puts Cu's and Ag's filled d levels too high, so such a compound's gap is typically 0.6 to 1.1 eV too narrow, and can close."], "caution": "Some of these results are doubtful; see the notes after them.", "values": {"host_band_gap_eV": 1.06, "stable_charges": [1, 0], "transition_levels": [{"charges": "+1/0", "above_valence_band_eV": 1.05, "below_conduction_band_eV": 0.01, "kind": "shallow donor"}], "formation_energy_with_fermi_level_at_valence_band_top_eV": {"+1": -0.17, "0": 0.89}, "formation_energy_with_fermi_level_in_mid_gap_eV": 0.36, "growth_for_these_energies": {"favours_the_defect": "most", "chemical_potentials_from_elements_at_0_K_eV": {"Mg": -2.52, "Cu": 0.0}, "in_equilibrium_with": ["the phases into which the crystal would decompose, in its place", "solid CdS from the Materials Project", "solid SnS from the Materials Project", "solid MgS from the Materials Project"]}}, "structure": {"cell": {"a": 5.582, "c": 10.882}, "sites": [["Cu", "4d", 0, 0.5, 0.25], ["Cd", "2a", 0, 0, 0], ["Sn", "2b", 0, 0, 0.5], ["S", "8i", 0.2416, 0.2416, 0.3603]], "relaxed_in": "r²SCAN", "starting_structure": "a calculated one from the Materials Project"}, "ground_state": {"method": "r²SCAN", "program": "our DFT code", "energy_above_hull_meV_per_atom": 6, "magnetic_order": "none"}, "notes_on_the_results": {"notes": ["Aligned by the mean electrostatic potential, HSE06's valence-band top lies 0.64 eV below r²SCAN's, and its conduction-band bottom 0.13 eV above r²SCAN's, whose gap is 0.30 eV with the supercell's settings. These values leave out spin–orbit coupling, which narrows the ground state's gap by 0.03 eV. Unless it is said below, a deep level stays put while those edges move, so its depth changes by that edge's shift.", "With r²SCAN, VASP also relaxed the states that are stable or nearly so in a larger supercell, of 128 atoms whose images lie 15.6 Å apart, and corrected them likewise. That changed their energies by +0.02 eV at +1. The results include those changes, while the structures and any other state's energy are the first cell's. Counting from the valence-band top, the first cell alone gave (+1/0) shallow, about 0.012 eV from the conduction-band bottom by a hydrogen-like model.", "The level (+1/0) is shallow: no deeper state of its electron was found by a search that began in PBEsol, and a hydrogen-like model with a calculated band mass of 0.12 free-electron masses binds it by roughly 0.012 eV.", "At a charge of +1, it has 4 S at 2.43 Å, where Cu had 4 S at 2.31 Å.", "These energies put the crystal 6 meV per atom above its competing phases of other formulas, which is within the functional's error, so it is taken as level with them, which narrows the chemical potentials' range or fixes them.", "At a charge of −1 the extra electrons spread widely from each of the search's usual starting structures that settled in PBEsol, whose conduction band lies too low. So four distorted starting structures were relaxed again at a k-point where that band lies 0.29 eV higher. None gave a settled structure with those electrons localised in the gap. A DX centre isn't ruled out.", "With the Fermi level less than 0.17 eV above the valence-band top its energy is below zero, so it would form until it had pushed the Fermi level back."]}, "run_times": {"this_property": ["Our DFT code, HSE06 single point with band energies (8 atoms, 5×5×5 k-mesh, bands at 2 k-points): 56 s on 16 vCPUs (AMD EPYC).", "Our DFT code, r²SCAN single point with band energies (8 atoms, 147 k-points, bands at 4 k-points): 10 s on 4 vCPUs (AMD EPYC).", "Our DFT code, r²SCAN DFPT permittivity and Born charges with their ground state (8 atoms, 75 k-points): 9.0 min on 4 vCPUs (AMD EPYC).", "Our DFT code, r²SCAN DFPT Γ-point phonons with their ground state (8 atoms, 75 k-points): 8.0 min on 16 vCPUs (AMD EPYC).", "pydefect, finite-size charge corrections, 8 runs: 2 to 3 s each on 4 vCPUs (AMD EPYC), summing to 18 s.", "Its runs, timed or not, include those on the perfect crystal, and any on an element, but not those behind its hull of competing phases."]}}